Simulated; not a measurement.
{"formula": "Ca7Sn3N2", "space_group": "Cmmm", "property": "plasma frequency and Fermi velocity", "method": {"name": "r²SCAN", "program": "The DFT code and BoltzTraP2 26.3.1", "known_error": "In our tests on 28 metals, its plasma frequencies missed the measured ones by 13% in the median and were mostly too high, most of all in the magnets Fe and FeSn, at 1.7 and 2.6 times the measured."}, "notes": ["BoltzTraP2 interpolated the bands from 330 irreducible k-points. The sums over the Fermi surface are at 300 K, without spin–orbit coupling. The plasma frequency is Drude's, unscreened. All electrons are taken to have one mean free path λ, which isn't calculated. Correlations that make electrons heavier are left out."], "caution": "Some of these results are doubtful; see the notes after them.", "structure": {"cell": {"a": 4.848, "b": 24.102, "c": 4.939}, "sites": [["Ca", "2a", 0, 0, 0], ["Ca", "4i", 0, 0.1976, 0], ["Ca", "4i", 0, 0.4026, 0], ["Ca", "4j", 0, 0.0945, 0.5], ["Sn", "2c", 0.5, 0, 0.5], ["Sn", "4j", 0, 0.2911, 0.5], ["N", "4i", 0, 0.1035, 0]], "relaxed_in": "r²SCAN", "starting_structure": "a calculated one from the Alexandria database"}, "values": {"plasma_frequency_eV": 1.41, "rms_fermi_velocity_1e5_m_per_s": 4.94, "resistivity_times_mean_free_path_1e-16_ohm_m2": 130, "lowest_plasma_frequency_eV": 0.53, "highest_plasma_frequency_eV": 1.9, "resistivity_times_mean_free_path_along_best_axis_1e-16_ohm_m2": 73.5, "resistivity_times_mean_free_path_along_worst_axis_1e-16_ohm_m2": 684}, "ground_state": {"method": "r²SCAN", "program": "dft", "energy_above_hull_meV_per_atom": 0, "magnetic_order": "none"}, "notes_on_the_results": {"notes": ["The plasma frequency is 1.90 eV along a, 1.44 along c and 0.53 along b, with a root mean square of 1.41. On their own k-mesh, these sums have 0.075 states per eV and atom at the Fermi level.", "The resistivity times λ is 73.5 × 10⁻¹⁶ Ω m² along a, 126 along c and 684 along b, with a harmonic mean of 130.", "In this method it has few carriers, whose number rests on a slight overlap of the bands, so these figures are only rough."]}, "run_times": {"this_property": ["r²SCAN single point with band energies, 5 runs (12 atoms, 160 k-points): from 10 s (bands at 60 k-points) to 17 s (bands at 320 k-points) on 16 vCPUs (AMD EPYC), summing to 66 s.", "BoltzTraP2, band interpolation and Boltzmann transport, 3 runs (12 atoms, 5 bands): from 2 s (60 irreducible k-points) to 3 s (330 irreducible k-points) on 4 vCPUs (Intel Xeon), summing to 8 s.", "Together these used 18 vCPU-minutes."]}}